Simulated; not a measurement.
{"formula": "TiAuIn", "space_group": "F-43m", "property": "surface energy and band edges", "of": {"face": "(1 1 0)", "termination": "TiAuIn, with TiAuIn at 2.22 Å beneath it as cut"}, "method": {"name": "r²SCAN on a slab, with HSE06 for the band edges that are marked so", "program": "dft", "known_error": "In our tests on ten faces, ionisation energies were on average 0.4 eV off in HSE06 and 0.8 in r²SCAN, and up to 1.1 and 1.7 too low (MgO), and seven faces' affinities 0.3 and 0.4 eV off on average, and up to 0.9 and 1.2; the surface energy is untested."}, "notes": ["The band edges given are the crystal's own.", "The surface stress is rough: in our test on one face of a metal, it went from 0.8 to 1.9 N/m with the mesh and the thickness.", "The cut breaks 14.3 Ti–In (3.14 Å), 7.1 Au–In (2.72 Å) and 7.1 Ti–Au (2.72 Å) bonds per nm², for the two new faces together.", "The slab is bare and stoichiometric. A learned potential (PET-OMat) chose its cut and starting positions, from which r²SCAN relaxed it, with its middle held. A reconstruction may have been missed.", "The values leave out spin–orbit coupling.", "The remaining notes are on the crystal's structure and ground state.", "In an intermetallic compound, boride, carbide or silicide of a transition metal, the gap in r²SCAN can be too wide as well as too narrow."], "caution": "Some of these results are doubtful; see the notes after them.", "structure": {"cell": {"a": 6.29}, "sites": [["Ti", "4a", 0, 0, 0], ["Au", "4c", 0.25, 0.25, 0.25], ["In", "4b", 0.5, 0.5, 0.5]], "relaxed_in": "r²SCAN", "starting_structure": "a calculated one from the Alexandria database", "slab": {"atoms": 30, "thickness_A": 22.2, "surface_cell": {"a": 4.45, "b": 6.29, "gamma": 90.0}}}, "values": {"surface_energy_J_per_m2": 1.68, "ionisation_energy_eV": 4.63, "electron_affinity_eV": 4.09, "ionisation_energy_hse06_eV": 4.74, "electron_affinity_hse06_eV": 4.03, "work_function_eV": 4.29, "gap_at_face_eV": 0.0, "tensile_surface_stress_averaged_over_directions_N_per_m": 0.1, "outer_atoms_move_out_from_slab_middle_A": {"Ti": -0.12, "Au": -0.06, "In": 0.01}}, "ground_state": {"method": "r²SCAN", "program": "dft", "energy_above_hull_meV_per_atom": 4, "magnetic_order": "none"}, "notes_on_the_results": {"notes": ["The face has states of its own at the Fermi level. Moments or a larger reconstruction could open a gap and lower the energy.", "HSE06 was run on a mesh that is coarse for a slab with no gap, so its band edges are less sure.", "The remaining notes are on the crystal's structure and ground state.", "Learned potentials relaxed some other structures of this formula and put them higher, and DFT didn't calculate them, so one may still be lower."]}, "run_times": {"this_property": ["The learned potential PET-OMat, first guess at the structure, which DFT may not use (3 atoms): 7 s on 4 vCPUs (AMD EPYC).", "The learned potential PET-OMat, screening and relaxations of candidate slabs, 5 runs (at most 128 atoms): from 23 s (1 face) to 2.9 min (7 faces) on 16 vCPUs (AMD EPYC), summing to 5.8 min.", "r²SCAN single point, 11 runs: from 20 s (3 atoms, 490 k-points) to 2.7 min (6 atoms, 1,911 k-points) on 4 vCPUs (Intel Xeon), summing to 14 min.", "r²SCAN single point, 15 runs (cell with vacuum): from 24 s (18 atoms, 169 k-points) to 6.1 min (33 atoms, 104 k-points) on 16 vCPUs, summing to 26 min.", "r²SCAN relaxation in a fixed cell, 12 runs (cell with vacuum): from 27 s (30 atoms, 54 k-points, 4 steps) to 2.2 min (24 atoms, 45 k-points, 5 steps) on 16 vCPUs, summing to 14 min.", "HSE06 single point with band energies (3 atoms, 6×6×6 k-mesh, bands at 2 k-points): 12 s on 16 vCPUs (AMD EPYC).", "r²SCAN single point with band energies, 2 runs (3 atoms, bands at 1 k-point): 5 s (6×6×6 k-mesh) and 8 s (7×7×7 k-mesh) on 4 vCPUs (Intel Xeon).", "HSE06 single point, 4 runs (cell with vacuum): from 2.5 min (21 atoms, 20 k-points) to 6.2 min (30 atoms, 16 k-points) on 16 vCPUs (Intel Xeon), summing to 17 min.", "Together these used 18 vCPU-hours.", "These runs were for 5 cuts of its faces together."]}}